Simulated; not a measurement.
{"formula": "Nb3V8W", "space_group": "P3m1", "property": "relaxed structure and formation energy", "method": {"name": "r²SCAN", "program": "dft", "known_error": "On alloys and other crystals with few anions or none in our tests, it missed measured formation enthalpies by 0.05 eV per atom and volumes by 1.5% on average. Its competing phases and elements may have used any of our builds. Put on one zero, their energies agreed within 0.13 meV per atom in nine of ten, but about one magnetic run in fifty ended in another state."}, "notes": ["A learned potential took the relaxation's first steps, and DFT finished it. No distortion of lower symmetry was looked for, except any that an order of spins or orbitals brings, so the crystal may be unstable against one.", "The values with spin–orbit coupling rest on a further run, with no atom moved. All the others leave it out.", "The hull is built from a list of measured and predicted phases of these elements, in the same method. Most of those were relaxed by a learned potential and then loosely by DFT, which in a few left the potential's cell as it was.", "In our tests the cohesive energies of 22 transition metals missed by 0.4 eV per atom on average, and a compound carries its elements' errors in proportion.", "The states at the Fermi level are averaged over about 0.1 eV.", "A label such as Nb1 counts that element's sites, in the structure's order.", "The formation energy is relative to bcc Nb, bcc V and bcc W.", "Our list of phases has no other structure of this formula, so none was compared."], "values": {"formation_energy_eV_per_atom": -0.064, "energy_above_hull_meV_per_atom": 7, "cohesive_energy_eV_per_atom": 5.45, "band_gap_eV": 0.0, "states_at_fermi_level_per_eV_per_atom": 0.61, "unenhanced_sommerfeld_coefficient_mJ_per_K2_per_mol_of_atoms": 1.44, "density_g_per_cm3": 8.13, "volume_Å3_per_atom": 14.81, "magnetic_order": "none", "formation_energy_with_spin_orbit_eV_per_atom": -0.062, "band_gap_with_spin_orbit_eV": 0.0, "states_at_fermi_level_with_spin_orbit_per_eV_per_atom": 0.62, "dimensions_of_bonding": 3, "is_polar": true, "nearest_neighbours_Å": {"V–V": 2.47, "Nb–V": 2.86, "V–W": 2.86}, "neighbours": {"Nb1": "12 V (3 at 2.86, 6 at 2.94 and 3 at 2.95 Å), 1 Nb at 3.06 Å and 3 W at 3.07 Å", "Nb2": "12 V (3 at 2.91 and 9 at 2.96 Å) and 4 Nb (1 at 3.06 and 3 at 3.08 Å)", "Nb3": "12 V (3 at 2.93, 6 at 2.95 and 3 at 2.96 Å), 1 W at 3.02 Å and 3 Nb at 3.08 Å", "V1": "6 V (3 at 2.51 and 3 at 2.53 Å) and 6 Nb at 2.96 Å [icosahedron]", "V2": "6 V (3 at 2.47 and 3 at 2.48 Å), 3 Nb at 2.95 Å and 3 W at 2.95 Å [icosahedron]", "V3": "6 V (3 at 2.48, 1 at 2.53 and 2 at 2.56 Å), 1 W at 2.86 Å and 5 Nb (1 at 2.93, 2 at 2.94 and 2 at 2.96 Å) [icosahedron]", "V4": "6 V at 2.47 to 2.56 Å, 4 Nb (1 at 2.86, 1 at 2.91 and 2 at 2.95 Å) and 2 W at 2.94 Å [icosahedron]", "W": "12 V (3 at 2.86, 6 at 2.94 and 3 at 2.95 Å) and 4 Nb (1 at 3.02 and 3 at 3.07 Å)"}, "lowest_mixture_of_other_formulas": [{"formula": "NbV2", "space_group": "P6_3/mmc", "share_of_atoms": 0.5, "formation_energy_eV_per_atom": -0.063, "structure_is_by_analogy": true}, {"formula": "NbV4W", "space_group": "F-43m", "share_of_atoms": 0.5, "formation_energy_eV_per_atom": -0.08, "structure_is_from": "OQMD"}], "energy_above_that_mixture_meV_per_atom": 7}, "structure": {"cell": {"a": 5.048, "c": 8.056}, "sites": [["Nb", "1a", 0, 0, 0], ["Nb", "1a", 0, 0, 0.3796], ["Nb", "1b", "1/3", "2/3", 0.5048], ["V", "1c", "2/3", "1/3", 0.4411], ["V", "1c", "2/3", "1/3", 0.9401], ["V", "3d", 0.4973, 0.5027, 0.187], ["V", "3d", 0.8356, 0.1644, 0.6937], ["W", "1b", "1/3", "2/3", 0.8797]], "relaxed_in": "r²SCAN", "before_relaxation": {"source": "a calculated one from the Open Quantum Materials Database", "space_group": "P3m1", "cell": {"a": 5.05, "c": 8.061}, "sites": [["Nb", "1a", 0, 0, 0], ["Nb", "1a", 0, 0, 0.3796], ["Nb", "1b", "1/3", "2/3", 0.5047], ["V", "1c", "2/3", "1/3", 0.441], ["V", "1c", "2/3", "1/3", 0.94], ["V", "3d", 0.4972, 0.5028, 0.1873], ["V", "3d", 0.8357, 0.1643, 0.6934], ["W", "1b", "1/3", "2/3", 0.8797]]}}, "notes_on_the_results": {"notes": ["The relaxed crystal is itself among the listed phases, one from OQMD.", "No lower state came from starting with parallel or opposed spins."]}, "run_times": {"relaxation_and_ground_state": ["The learned potential PET-OMat, first guess at the structure, which DFT may not use (12 atoms): 10 s on 4 vCPUs (AMD EPYC).", "r²SCAN single point, 13 runs (12 atoms): from 17 s (240 k-points, light settings) to 39 s (600 k-points) on 4 vCPUs (AMD EPYC), summing to 6.6 min.", "r²SCAN single point, 6 runs (spin-polarised, light settings): from 22 s (12 atoms, 240 k-points) to 61 s (24 atoms, 144 k-points) on 16 vCPUs (AMD EPYC), summing to 3.5 min.", "r²SCAN relaxation (12 atoms, 288 k-points, 5 steps): 14 s on 16 vCPUs (AMD EPYC).", "r²SCAN single point with band energies (12 atoms, 288 k-points, bands at 173 k-points): 23 s on 16 vCPUs (AMD EPYC).", "r²SCAN single point with density of states (12 atoms, 144 k-points, 1,152-point k-mesh for the density of states): 14 s on 16 vCPUs (AMD EPYC).", "r²SCAN+SOC single point with density of states (12 atoms, 144 k-points, 1,152-point k-mesh for the density of states): 45 s on 16 vCPUs (AMD EPYC).", "Together these used 1.8 vCPU-hours."]}}